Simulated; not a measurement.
{"formula": "Y2NiIr3Si4", "space_group": "P-4m2", "property": "magnetic moments under pressure", "method": {"name": "r²SCAN, from cells of slightly less and more volume with the shape and atoms relaxed, at 0 K", "program": "dft", "known_error": "In our tests of r²SCAN on three strongly magnetic metals, the net moment's fall with pressure was within 12% of the measured one in two of them, but three times too small in YFe₂, and in 29 crystals whose d ln m/d ln V was 1 or more, another meta-GGA found no magnetic order in half, and typically differed by a factor of two in the rest."}, "notes": ["The values leave out spin–orbit coupling."], "caution": "The crystal's structure or ground state is in some doubt; see the notes after the results.", "values": {"log_moment_slope_with_log_volume": 3.37, "hydrostatic_bulk_modulus_GPa": 176}, "structure": {"cell": {"a": 4.061, "c": 9.877}, "sites": [["Y", "2g", 0, 0.5, 0.2513], ["Ni", "1a", 0, 0, 0], ["Ir", "1b", 0.5, 0.5, 0], ["Ir", "2g", 0, 0.5, 0.6309], ["Si", "1c", 0.5, 0.5, 0.5], ["Si", "1d", 0, 0, 0.5], ["Si", "2g", 0, 0.5, 0.8713]], "relaxed_in": "r²SCAN", "starting_structure": "a calculated one from the Alexandria database"}, "ground_state": {"method": "r²SCAN", "program": "dft", "energy_above_hull_meV_per_atom": 62, "magnetic_order": "ferromagnetic", "kind_of_order_is_decided_in_this_method": false}, "notes_on_the_results": {"notes": ["With 2% less and more volume (steps of 0.02 in ln V), and the shape and atoms relaxed, in the same magnetic order, the pressure changes by +3.68 and −3.38 GPa, which is a bulk modulus of 176 GPa. Each 1% of volume changes a by 0.39% and c by 0.22%.", "The integral of the spin density's size, which is 0.07 μB per atom, changes by −7.56% when squeezed and by +5.91% when stretched, so d ln m/d ln V is 3.37. The net moment changes by −0.038 and +0.029 μB per formula unit.", "The remaining notes are on the crystal's structure and ground state.", "The magnetic order is undecided, since the lowest states are too close to rank with confidence. DFT often gives a metal weak moments that the real one lacks, so this one's may not be real."]}, "run_times": {"this_property": ["r²SCAN relaxation in a fixed cell, 7 runs (10 atoms, 576 k-points, spin-polarised): from 24 s (2 steps) to 46 s (1 step) on 16 vCPUs, summing to 4.3 min."]}}